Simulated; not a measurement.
{"formula": "Cu2MgSnTe4", "space_group": "I-42m", "property": "point defect", "of": {"defect": "interstitial H"}, "method": {"name": "HSE06 supercell at one k-point, with the atoms held where r²SCAN+rVV10 left them after a search in PBEsol, and corrected for its size", "program": "VASP 6.6.1, with our DFT code for the band gap and the permittivities, our DFT code for the step to the valence-band top, and pydefect 0.10.1 for the correction", "known_error": "Hydrogen's levels were 0.09 eV from measured ones on average in eight semiconductors. Any check of this hybrid's levels against measurement, here or in the notes, used r²SCAN's step from the supercell's highest filled level to the valence-band top. None was repeated with the hybrid's own step, which is used here. That step is calculated in our DFT code, and is taken to be the same in VASP."}, "notes": ["Charges from +1 to −1 were calculated, in a supercell of 48 atoms whose images lie 11.6 Å apart. There, at one mean-value k-point, away from Γ, VASP relaxed twelve defect structures with PBEsol, and then, with r²SCAN+rVV10, the best at each charge that the defect held. A relaxation stops, often at its first step in the second functional, once it is predicted to gain under 4 meV more in the first or 8 meV in the second, and that gain is counted. One that runs out of steps may have up to 50 meV left. The size correction (after Kumagai and Oba) uses a static permittivity of 11.1 to 12.1 by axis, from our DFT code's perturbation theory with r²SCAN. That functional gives this crystal a direct gap of only 0.41 eV, so the permittivity is a rough one, from a coarse k-mesh that avoids the points of high symmetry.", "Only its likeliest places were calculated, so a lower one may have been missed. Only the nearest neighbours are listed, so longer bonds may be left out.", "The remaining notes are on the crystal's structure and ground state.", "The ground state's two gaps alone don't show whether spin–orbit coupling has inverted the bands.", "r²SCAN+rVV10 puts Cu's and Ag's filled d levels too high, so such a compound's gap is typically 0.6 to 1.1 eV too narrow, and can close.", "With spin–orbit coupling a gap in r²SCAN+rVV10 is usually too narrow, unless the bands are inverted, so it needn't be nearer the real one than the gap without."], "values": {"host_band_gap_eV": 0.93, "stable_charges": [1, -1], "transition_levels": [{"charges": "+1/-1", "above_valence_band_eV": 0.55, "below_conduction_band_eV": 0.38}]}, "structure": {"cell": {"a": 6.197, "c": 12.299}, "sites": [["Cu", "4d", 0, 0.5, 0.25], ["Mg", "2a", 0, 0, 0], ["Sn", "2b", 0, 0, 0.5], ["Te", "8i", 0.2497, 0.2497, 0.1405]], "relaxed_in": "r²SCAN+rVV10", "starting_structure": "a calculated one from the Open Quantum Materials Database"}, "ground_state": {"method": "r²SCAN+rVV10", "program": "our DFT code", "energy_above_hull_meV_per_atom": 28, "magnetic_order": "none"}, "notes_on_the_results": {"notes": ["VASP then ran HSE06 on two of the defect's structures and on the perfect cell, with the atoms held. Those are the states that were stable in r²SCAN or might become so, and the hybrid hasn't tested any other charge. The valence-band top is the perfect cell's highest level, moved by HSE06's own step from its k-point to the true top, and the gap of 0.9 eV is HSE06's by our DFT code. These values leave out spin–orbit coupling, which narrows the ground state's gap by 0.16 eV. The step from the perfect cell's highest filled level to the valence-band top is 0.16 eV, by two HSE06 runs in our DFT code on r²SCAN+rVV10's structures: the perfect supercell at its one k-point, and the crystal's own cell on a k-mesh. Having only one k-point shifts that level, usually downwards through the exact exchange, and counting the step from it cancels that error.", "As the Fermi level rises through the gap, the defect's charge goes from +1 to −1. (+1/−1) lies 0.55 eV above the valence-band top and 0.38 eV below the conduction-band bottom. It takes more than one electron at once (negative U), and there the charge 0 lies 0.35 eV higher by a hydrogen-like estimate.", "Counting from the valence-band top, the study from r²SCAN+rVV10's energies, in the same gap, has (+1/−1) at 0.56 eV.", "At a charge of +1, it has 1 Cu at 1.72 Å and 1 Te at 1.77 Å. At a charge of −1, it has 1 Sn at 1.85 Å and 1 Mg at 2.09 Å."]}, "run_times": {"this_property": ["Our DFT code, r²SCAN single point, 2 runs (8 atoms): 11 s (144 k-points) and 16 s (36 k-points) on 4 vCPUs (AMD EPYC).", "Our DFT code, r²SCAN single point with band energies, 3 runs (8 atoms): from 10 s (75 k-points, bands at 4 k-points) to 23 s (5×5×5 k-mesh, bands at 61 k-points) on 4 vCPUs (AMD EPYC), summing to 47 s.", "Our DFT code, HSE06 single point with band energies (8 atoms, 75 k-points, bands at 2 k-points): 76 s on 16 vCPUs (AMD EPYC).", "Our DFT code, HSE06 single point (8 atoms, 75 k-points): 31 s on 16 vCPUs (AMD EPYC).", "Our DFT code, r²SCAN DFPT permittivity and Born charges with their ground state (8 atoms, 32 k-points): 6.8 min on 4 vCPUs (AMD EPYC).", "Our DFT code, r²SCAN DFPT Γ-point phonons with their ground state (8 atoms, 32 k-points): 30 min on 4 vCPUs (AMD EPYC).", "pydefect, finite-size charge corrections, 14 runs: 2 to 4 s each on 4 vCPUs (AMD EPYC), summing to 41 s.", "Our DFT code, HSE06 single point of the perfect supercell for the step to the valence-band top (48 atoms, 1 k-point): 64 s on 16 vCPUs (Intel Xeon).", "Our DFT code, HSE06 single point with band edges for the step to the valence-band top (8 atoms, 100 k-points): 2.4 min on 16 vCPUs (Intel Xeon).", "Its runs, timed or not, include those on the perfect crystal, and the semilocal search for the defect's structures."]}}